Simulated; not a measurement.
{"formula": "V3Rh2Ir3", "space_group": "Immm", "property": "Mössbauer parameters", "of": {"nucleus": "193Ir"}, "method": {"name": "r²SCAN", "program": "dft", "known_error": "These runs use the DFT code's usual PAW data, as the ground state did."}, "notes": ["The hyperfine field rests on the calculated magnetic order, leaves out its orbital and dipolar parts, which can be as large, and isn't given as a value. It has hardly been tested at this nucleus, and may be several times off.", "Spin–orbit coupling is left out, which can move the gradients at and beside Ir. In our tests it moved some heavy elements' by next to nothing, and Bi's in Bi₂Se₃ by over half.", "The gradients are those of the magnetic state, whose order, uneven filling of the orbitals or slight distortion can give a site a gradient or an asymmetry that the structure's symmetry forbids.", "The remaining notes are on the crystal's structure and ground state.", "r²SCAN can give a metal moments that are too large, or that the real one lacks, and can choose the wrong order."], "caution": "The crystal's structure or ground state is in some doubt; see the notes after the results.", "structure": {"cell": {"a": 3.669, "b": 3.853, "c": 15.486}, "sites": [["V", "2a", 0, 0, 0], ["V", "4j", 0.5, 0, 0.3706], ["Rh", "4i", 0, 0, 0.2527], ["Ir", "2c", 0.5, 0.5, 0], ["Ir", "4j", 0.5, 0, 0.1238]], "relaxed_in": "r²SCAN", "starting_structure": "a calculated one from the Alexandria database"}, "values": {"sites": {"Ir1": {"isomer_shift_mm_per_s": 1.16, "quadrupole_splitting_mm_per_s": 1.72, "Vzz_1e21_V_per_m2": 10.9, "asymmetry": 0.37, "Vzz_axis": "along a", "contact_hyperfine_field_T": null}, "Ir2": {"isomer_shift_mm_per_s": 1.26, "quadrupole_splitting_mm_per_s": 1.5, "Vzz_1e21_V_per_m2": 9.09, "asymmetry": 0.66, "Vzz_axis": "along a", "contact_hyperfine_field_T": null}}, "mean_isomer_shift_mm_per_s": 1.23}, "ground_state": {"method": "r²SCAN", "program": "dft", "energy_above_hull_meV_per_atom": 58, "magnetic_order": "ferromagnetic", "kind_of_order_is_decided_in_this_method": false}, "notes_on_the_results": {"notes": ["The parameters are for atoms at rest. Velocities are for the γ ray of 73 keV. The splitting has the sign of eQVzz, for the ground level's tabulated quadrupole moment Q of +751 mb (Stone, IAEA, INDC(NDS)-0833, 2021). A site's number counts its element's sites in the structure's order.", "At Ir1 the calculation gives a contact hyperfine field of −27.6 T, counted as positive along the crystal's net spin moment.", "At Ir2 the calculation gives a contact hyperfine field of −22.3 T, counted as positive along the crystal's net spin moment.", "By Löwdin's projections in the DFT code, Ir1's d orbitals hold 7.94 electrons, and dxy + dx²−y² − (dxz + dyz)/2 − dz² is −0.07, with z along the axis of Vzz; Ir2's d orbitals hold 7.93 electrons, and dxy + dx²−y² − (dxz + dyz)/2 − dz² is −0.05, with z along the axis of Vzz. These counts move charge from anions to cations, so they compare only between sites with like neighbours, and to about 0.03 electron. A positive imbalance makes Vzz more positive, but uneven p orbitals, which aren't counted, often outweigh it.", "The isomer shift is against Ir metal, from the density at the nucleus by a straight line that is fitted to the measured shifts of 7 sites. So few sites make the known error itself unsure, and five of them are complex ions, which we calculated in salts of our own choice.", "The remaining notes are on the crystal's structure and ground state.", "The magnetic order is undecided, since the lowest states are too close to rank with confidence."]}, "run_times": {"this_property": ["r²SCAN single point with electric field gradients (8 atoms, 3,888 k-points, spin-polarised): 63 s on 16 vCPUs (Intel Xeon).", "r²SCAN single point with electric field gradients on a coarser k-mesh as a check (8 atoms, 1,728 k-points, spin-polarised): 44 s on 16 vCPUs (Intel Xeon).", "r²SCAN single point (8 atoms, 800 k-points, spin-polarised): 44 s on 16 vCPUs (AMD EPYC).", "Together these used 40 vCPU-minutes."]}}